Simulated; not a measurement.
{"formula": "Ca(SCN)2·2H2O", "space_group": "Pnma", "property": "electric field gradients and quadrupole couplings", "method": {"name": "r²SCAN+rVV10", "program": "dft", "known_error": "In our tests on 74 crystals, 83 quadrupole couplings of various elements lay typically 10% from the measured ones, and within 25% four times in five, though small ones can be far off."}, "notes": ["The gradients are for atoms at rest. Vzz is the tensor's principal value of largest size. A coupling is the size of eQVzz/h, for the isotope's tabulated quadrupole moment Q (Stone, IAEA, INDC(NDS)-0833, 2021). A site's number counts its element's sites in the structure's order.", "Our tests had no ²H, and no ¹⁴N in a molecule. Where water or a CH₃, NH₃ or NH₄ group turns, a measured coupling is an average, and can be far smaller.", "The remaining notes are on the crystal's structure and ground state.", "The gap in r²SCAN+rVV10 is typically 20 to 30% too narrow, by our tests."], "values": {"sites": {"Ca": {"Vzz_1e21_V_per_m2": -2.58, "asymmetry": 0.65, "isotope": "43Ca", "quadrupole_coupling_size_MHz": 2.54, "highest_NQR_line_MHz": 0.52}, "C1": {"Vzz_1e21_V_per_m2": -3.44, "asymmetry": 0.02}, "C2": {"Vzz_1e21_V_per_m2": -3.36, "asymmetry": 0.06}, "O": {"Vzz_1e21_V_per_m2": -13.6, "asymmetry": 0.8, "isotope": "17O", "quadrupole_coupling_size_MHz": 8.4, "highest_NQR_line_MHz": 2.3}, "N1": {"Vzz_1e21_V_per_m2": -4.31, "asymmetry": 0.12, "Vzz_axis": "towards a neighbouring C", "isotope": "14N", "quadrupole_coupling_size_MHz": 2.13, "highest_NQR_line_MHz": 1.66}, "N2": {"Vzz_1e21_V_per_m2": -4.35, "asymmetry": 0.13, "Vzz_axis": "towards a neighbouring C", "isotope": "14N", "quadrupole_coupling_size_MHz": 2.15, "highest_NQR_line_MHz": 1.68}, "H1": {"Vzz_1e21_V_per_m2": 3.62, "asymmetry": 0.11, "isotope": "2H", "quadrupole_coupling_size_MHz": 0.25, "highest_NQR_line_MHz": 0.195}, "H2": {"Vzz_1e21_V_per_m2": 3.63, "asymmetry": 0.11, "isotope": "2H", "quadrupole_coupling_size_MHz": 0.251, "highest_NQR_line_MHz": 0.195}, "S1": {"Vzz_1e21_V_per_m2": 21.8, "asymmetry": 0.1, "isotope": "33S", "quadrupole_coupling_size_MHz": 36.6, "highest_NQR_line_MHz": 18.3}, "S2": {"Vzz_1e21_V_per_m2": 21.8, "asymmetry": 0.12, "isotope": "33S", "quadrupole_coupling_size_MHz": 36.5, "highest_NQR_line_MHz": 18.3}}}, "structure": {"cell": {"a": 12.594, "b": 7.725, "c": 7.245}, "sites": [["Ca", "4c", 0.0456, 0.25, 0.0387], ["C", "4c", 0.1135, 0.25, 0.5727], ["C", "4c", 0.3679, 0.25, 0.0826], ["O", "8d", 0.103, 0.5523, 0.0662], ["N", "4c", 0.0644, 0.25, 0.7101], ["N", "4c", 0.4268, 0.25, 0.2074], ["H", "8d", 0.124, 0.5836, 0.1921], ["H", "8d", 0.1664, 0.5793, -0.0069], ["S", "4c", 0.1872, 0.25, 0.3868], ["S", "4c", 0.2823, 0.25, 0.9128]], "relaxed_in": "r²SCAN+rVV10", "starting_structure": "a measured one from the Crystallography Open Database"}, "ground_state": {"method": "r²SCAN+rVV10", "program": "dft", "energy_above_hull_meV_per_atom": 145, "magnetic_order": "none"}, "notes_on_the_results": {"notes": ["By Löwdin's projections, N1's p orbital along the axis of Vzz holds 1.44 electrons, and the two across it 1.23 each on average; N2's p orbital along the axis of Vzz holds 1.44 electrons, and the two across it 1.23 each on average. These counts move charge from anions to cations, so they compare only between sites with like neighbours, and to about 0.03 electron. In our tests such counts followed large changes of a gradient, but not always those of about 10%."]}, "run_times": {"this_property": ["r²SCAN+rVV10 single point with electric field gradients (52 atoms, 75 k-points): 20 s on 16 vCPUs (AMD EPYC).", "r²SCAN+rVV10 single point (52 atoms, 75 k-points): 26 s on 16 vCPUs (AMD EPYC).", "Together these used 12 vCPU-minutes."]}}